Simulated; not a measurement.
{"formula": "HfTiON2", "space_group": "I4mm", "property": "band gap under pressure", "method": {"name": "r²SCAN, from cells of slightly less and more volume with the shape and atoms relaxed, at 0 K", "program": "dft", "known_error": "In our tests of r²SCAN on nine mostly stiff crystals without moments, the gap's dE/d ln V was on average 1.0 eV from the measured one and its dE/dP 7 meV per GPa, though a soft crystal's error per GPa can be many times that."}, "notes": ["The slopes leave out spin–orbit coupling, which can change them.", "The remaining notes are on the crystal's structure and ground state.", "The gap in r²SCAN is typically 20 to 30% too narrow, by our tests."], "caution": "Some of these results are doubtful; see the notes after them.", "structure": {"cell": {"a": 3.882, "c": 10.405}, "sites": [["Hf", "2a", 0, 0, 0], ["Ti", "2a", 0, 0, 0.3604], ["O", "2a", 0, 0, 0.189], ["N", "4b", 0, 0.5, 0.4233]], "relaxed_in": "r²SCAN", "starting_structure": "a calculated one from the Open Quantum Materials Database"}, "values": {"gap_slope_with_pressure_meV_per_GPa": 3.3, "gap_slope_with_log_volume_eV": -0.57, "least_direct_gap_slope_with_log_volume_eV": -0.71, "hydrostatic_bulk_modulus_GPa": 170}, "ground_state": {"method": "r²SCAN", "program": "dft", "energy_above_hull_meV_per_atom": 116, "band_gap_eV": 1.38, "band_gap_with_spin_orbit_eV": 1.38, "magnetic_order": "none"}, "notes_on_the_results": {"notes": ["With 2% less and more volume (steps of 0.02 in ln V), and the shape and atoms relaxed, the pressure changes by +3.53 and −3.26 GPa, which is a bulk modulus of 170 GPa. Each 1% of volume changes a by 0.36% and c by 0.28%.", "The r²SCAN gap changes by +10 meV when squeezed and by −13 meV when stretched, so dE/d ln V is −0.57 eV and dE/dP is 3.3 meV per GPa.", "The least direct gap changes by +13 meV when squeezed and by −15 meV when stretched, so its dE/d ln V is −0.71 eV and its dE/dP is 4.2 meV per GPa.", "A slope of under 1 eV in the volume is within the method's error, so even its sign is unsure.", "The remaining notes are on the crystal's structure and ground state.", "The crystal's relaxation began in space group Cm with 5 atoms in the primitive cell, and ended within 0.03 Å of the higher symmetry of space group I4mm."]}, "run_times": {"this_property": ["r²SCAN relaxation in a fixed cell, 5 runs (5 atoms, 512 k-points): from 15 s (2 steps) to 34 s (5 steps) on 4 vCPUs (Intel Xeon), summing to 2.0 min.", "r²SCAN single point with band energies, 3 runs (5 atoms, bands at 52 k-points): from 8 s to 9 s (both of those: 147 k-points) on 4 vCPUs (Intel Xeon), summing to 25 s.", "Together these used 9.6 vCPU-minutes."]}}